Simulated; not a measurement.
{"formula": "Cs2RhCl2F4", "space_group": "I4/mmm", "property": "electric field gradients and quadrupole couplings", "method": {"name": "r²SCAN", "program": "dft", "known_error": "In our tests on 74 crystals, none a known magnet or with a U, 83 quadrupole couplings lay typically 10% from the measured ones, but small ones can be far off, and in four salts with nearly degenerate d orbitals Fe's Mössbauer splittings were mostly 1.6 to 3 times too large."}, "notes": ["The gradients are for atoms at rest. Vzz is the tensor's principal value of largest size. A coupling is the size of eQVzz/h, for the isotope's tabulated quadrupole moment Q (Stone, IAEA, INDC(NDS)-0833, 2021).", "The gradients are those of the magnetic state, whose order, uneven filling of the orbitals or slight distortion can give a site a gradient or an asymmetry that the structure's symmetry forbids. Where it makes a site's atoms differ, the largest is given. An NQR line leaves out the hyperfine field of that order, which would split it.", "The remaining notes are on the crystal's structure and ground state.", "r²SCAN can choose the wrong magnetic order, or give one to a crystal that really has none."], "caution": "The crystal's structure or ground state is in some doubt; see the notes after the results.", "values": {"sites": {"Cs": {"Vzz_1e21_V_per_m2": 8.32, "asymmetry": 0.0, "isotope": "133Cs", "quadrupole_coupling_size_MHz": 0.69, "highest_NQR_line_MHz": 0.148}, "Rh": {"Vzz_1e21_V_per_m2": -25.6, "asymmetry": 0.0}, "Cl": {"Vzz_1e21_V_per_m2": 21.8, "asymmetry": 0.0, "Vzz_axis": "along c (towards a neighbouring Rh)", "isotope": "35Cl", "quadrupole_coupling_size_MHz": 43.0, "highest_NQR_line_MHz": 21.5}, "F": {"Vzz_1e21_V_per_m2": 15.8, "asymmetry": 0.53}}}, "structure": {"cell": {"a": 7.018, "c": 8.477}, "sites": [["Cs", "4d", 0, 0.5, 0.25], ["Rh", "2a", 0, 0, 0], ["Cl", "4e", 0, 0, 0.276], ["F", "8h", 0.1927, 0.1927, 0]], "relaxed_in": "r²SCAN", "starting_structure": "a calculated one from the Alexandria database"}, "ground_state": {"method": "r²SCAN", "program": "dft", "energy_above_hull_meV_per_atom": 7, "magnetic_order": "ferromagnetic", "kind_of_order_is_decided_in_this_method": false}, "notes_on_the_results": {"notes": ["By Löwdin's projections, Cl's p orbital along the axis of Vzz holds 1.56 electrons, and the two across it 1.89 each on average. These counts move charge from anions to cations, so they compare only between sites with like neighbours, and to about 0.03 electron. In our tests such counts followed large changes of a gradient, but not always those of about 10%.", "The remaining notes are on the crystal's structure and ground state.", "The magnetic order is undecided, since the lowest states are too close to rank with confidence.", "The gap depends on the order: in r²SCAN and on the same k-points, another state, with opposed spins and no net moment, has a gap that is 0.09 eV wider.", "Without a U, the gap in r²SCAN of a compound with moments on an open d shell can be several times too narrow.", "The ground state leaves out spin–orbit coupling, which is strong on Rh, and can change or remove the moments, and with them the order and any gap."]}, "run_times": {"this_property": ["r²SCAN single point with electric field gradients (9 atoms, 192 k-points, spin-polarised): 27 s on 4 vCPUs (Intel Xeon).", "r²SCAN single point (9 atoms, 192 k-points, spin-polarised): 34 s on 4 vCPUs (Intel Xeon).", "Together these used 4.1 vCPU-minutes."]}}